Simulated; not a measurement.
{"formula": "MgTa3Ru4", "space_group": "Pmmm", "property": "optical response and colour of a metal", "method": {"name": "r²SCAN", "program": "dft", "known_error": "In our tests on 21 metals, its reflectance near 633 nm missed the measured one by 4 percentage points in the median, but by 19 to 28 in copper, TiN and AuAl₂, and in an earlier test by 38 in VN."}, "notes": ["The spectrum is that of independent particles, without local fields or spin–orbit coupling. The free electrons' damping isn't calculated, but taken as 0.1 eV. The transitions between bands are smeared by 0.1 eV, and their lifetimes, which would smooth peaks and dips, are left out.", "A reflectance is a flat surface's at normal incidence, and the colour is that of its mirror reflection in daylight. They and ε are means over polarisations. The film is free-standing and has that mean ε, and the sunlight is AM1.5G. The sphere is far smaller than the wavelength, and a value for a range is a mean over photon energy.", "These are the figures of the magnetic order that is given, and can change much with that order. The plasma energy and colour can be far off if the moments are false.", "The lowest plasmon is taken as the first energy at which ε₁ rises through zero with an ε₂ under 2, or under 5 if that zero is sharp. The strongest peak of energy loss can lie far higher. Over 8 eV ε₁ often grazes zero, so the plasmon can be many eV wide, and another zero could have counted. Its energy hasn't been tested against measurement."], "caution": "The crystal's structure or ground state is in some doubt; see the notes after the results.", "values": {"unscreened_plasma_energy_of_free_electrons_eV": 3.59, "least_unscreened_plasma_energy_over_polarisations_eV": 2.73, "polarisation_of_plasmon_and_onset": "along a", "lowest_plasmon_eV": 16.62, "interband_onset_eV": null, "reflectance_percent": {"450 nm": 56, "550 nm": 52, "633 nm": 53, "650 nm": 52}, "permittivity_at_633_nm": {"ε1": 16, "ε2": 26}, "interband_ε2": {"0.5 eV": 40, "0.75 eV": 33, "1 eV": 27, "1.25 eV": 23, "1.5 eV": 22, "2 eV": 26, "3 eV": 26, "5 eV": 14}, "colour_CIELAB": {"L*": 78, "a*": 2, "b*": -3, "C*": 3}, "sunlight_absorbed_by_an_opaque_piece_percent": 46, "daylight_through_a_10_nm_film_percent": 16, "width_of_hyperbolic_range_eV": 0.0, "absorption_of_a_small_sphere_in_water_um2_per_um3": {"400 to 700 nm": 7.5, "700 to 1350 nm": 3.9}, "mean_interband_ε2_from_800_to_2500_nm": 28}, "structure": {"cell": {"a": 3.146, "b": 4.445, "c": 8.823}, "sites": [["Mg", "1a", 0, 0, 0], ["Ta", "1c", 0, 0, 0.5], ["Ta", "2r", 0, 0.5, 0.241], ["Ru", "1f", 0.5, 0.5, 0], ["Ru", "1h", 0.5, 0.5, 0.5], ["Ru", "2s", 0.5, 0, 0.2567]], "relaxed_in": "r²SCAN", "starting_structure": "a calculated one from the Alexandria database"}, "ground_state": {"method": "r²SCAN", "program": "dft", "energy_above_hull_meV_per_atom": 36, "magnetic_order": "ferromagnetic", "kind_of_order_is_decided_in_this_method": false}, "notes_on_the_results": {"notes": ["The free electrons' plasma energy is 3.59 eV (4.3 along a, 3.6 along b and 2.7 along c). The plasmon is given for light polarised along a, where the crystal conducts best. That polarisation's ε₁ first rises through zero at 1.02 eV, but with an ε₂ of 29 that is too damped to count as a plasmon. The lowest zero that is sharp, or has little loss, is the plasmon at 16.62 eV.", "Up to 8 eV, the mean ε₂ of the transitions between bands has a local peak of 29 at 2.7 eV. For light polarised along a, the ε₂ of the transitions between bands is already over 1 at 0.3 eV, the lowest energy that is looked at, so no onset is given. A clear window, in which it stays under 1 just above the plasmon, is looked for only where the plasmon lies under 5 eV.", "At 633 nm, depending on the polarisation, it reflects 48% along a, 55% along b and 56% along c, a contrast of 8 points.", "The absorption of a small sphere of it in water has no strong, clear peak between 0.5 and 5 eV, but rises to 37 μm² per μm³ by 5 eV. The sphere's plasmon needs ε₁ near −3.5 and a small ε₂.", "From 3.34 eV to 4.01 eV, ε₁ is negative for one polarisation and positive for another, and that is the widest of several such stretches. But to count as hyperbolic it has to be larger in size than ε₂ in both, and no such range is 0.05 eV wide. Within that stretch it comes nearest at 3.75 eV, where ε is 0.61 + 22i along a, −3.7 + 23i along b and 3.8 + 24i along c.", "The remaining notes are on the crystal's structure and ground state.", "The crystal lies 36 meV per atom above another structure of this formula, one built by analogy with a form of MgRu₄Sn₃, in space group I4/mmm.", "The magnetic order is undecided, since the lowest states are too close to rank with confidence. DFT often gives a metal weak moments that the real one lacks, so this one's may not be real."]}, "run_times": {"this_property": ["r²SCAN single point with independent-particle optics (8 atoms, 704 k-points, 352-point k-mesh for the optics, 132 bands, k·p interpolation between the k-points, spin-polarised): 63 s on 16 vCPUs (AMD EPYC)."]}}